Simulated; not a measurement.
{"formula": "Sc11Pd4In9", "space_group": "Cmmm", "property": "orbital make-up of the electronic states", "method": {"name": "r²SCAN, with Löwdin's projections of the states", "program": "our DFT code", "known_error": "In our tests on 61 crystals, our DFT code and VASP agreed within 0.05 eV on a centre and 1 point on a share nine times in ten, but another choice of orbitals often changes a share by 10 to 60% of itself, and typically moves a centre by 0.1 eV, or by 0.3 for an early metal's d and 0.7 for a metal's p."}, "notes": ["Our DFT code projects the states on free atoms' orbitals, made orthogonal by Löwdin's method, and our own script averages over energy, so counts and shares are approximate.", "A shell's centre is the mean energy of the middle 80% of its filled states, over all its element's atoms, and its marks are the means around their 10% and 90% points. Its count includes its share of the bonds, so a formally empty shell has one too.", "Energies are from the Fermi level, and states are counted down to −12 eV, or −17 for Sc 3d, In 5s and In 5p. A shell may have gaps between its marks, so its centre is a mean and needn't be a level. Weight in a distant band can pull a mark far out, and the centre too.", "Densities of states are of both spins, and are converged to about 5%, except beside narrow peaks and in dips. Those at the Fermi level are averaged over about 0.1 eV, so beside a steep edge they take in its tail.", "The rest of the states lies in shells that aren't named, such as most elements' outer s, or in no orbital, as between the atoms. Most metals' empty p shells aren't projected on, so their neighbours' counts and shares take in part of that weight.", "The d shell of Sc is wide enough to take in part of the neighbours' states, so its weight in the filled states and at the Fermi level can be too high.", "These states are calculated without spin–orbit coupling, which would split In 5p."], "caution": "The crystal's structure or ground state is in some doubt; see the notes after the results.", "structure": {"cell": {"a": 14.057, "b": 21.078, "c": 3.39}, "sites": [["Sc", "2a", 0, 0, 0], ["Sc", "4g", 0.3081, 0, 0], ["Sc", "4i", 0, 0.1581, 0], ["Sc", "4i", 0, 0.3716, 0], ["Sc", "8p", 0.2419, 0.1721, 0], ["Pd", "8q", 0.152, 0.3986, 0.5], ["In", "2c", 0.5, 0, 0.5], ["In", "8q", 0.1066, 0.2609, 0.5], ["In", "8q", 0.1439, 0.0727, 0.5]], "relaxed_in": "r²SCAN", "starting_structure": "a calculated one from the Alexandria database"}, "values": {"filled_shells": {"Sc 3d": {"electrons_per_atom": 1.8, "centre_eV": -1.88, "lower_mark_eV": -4.9, "upper_mark_eV": -0.3}, "Pd 4d": {"electrons_per_atom": 9.2, "centre_eV": -3.87, "lower_mark_eV": -4.5, "upper_mark_eV": -2.9}, "In 5s": {"electrons_per_atom": 1.2, "centre_eV": -6.01, "lower_mark_eV": -8.0, "upper_mark_eV": -2.6}, "In 5p": {"electrons_per_atom": 2.5, "centre_eV": -2.57, "lower_mark_eV": -5.9, "upper_mark_eV": -0.7}}, "states_at_the_fermi_level_per_eV_per_atom": 0.45, "mean_states_per_eV_per_atom_in_ranges_from_the_fermi_level": {"−1.5 to 0 eV": 0.54, "−0.3 to 0 eV": 0.51, "0 to 0.3 eV": 0.52, "0 to 1.5 eV": 0.83}, "shares_at_the_fermi_level_percent": {"Sc 3d": 64, "In 5p": 18, "Pd 4d": 4, "In 5s": 2, "the rest": 12}, "states_at_the_fermi_level_per_eV_per_atom_of_its_element": {"Sc 3d": 0.63, "Pd 4d": 0.098, "In 5s": 0.026, "In 5p": 0.21}}, "ground_state": {"method": "r²SCAN", "program": "our DFT code", "energy_above_hull_meV_per_atom": 2, "magnetic_order": "ferromagnetic", "kind_of_order_is_decided_in_this_method": false}, "notes_on_the_results": {"notes": ["Within 1.5 eV of the Fermi level the density of states, per eV and atom and averaged over about 0.1 eV, is highest (1.36) at the upper end of that range. Within 1.5 eV of the Fermi level it is lowest (0.44) at +0.05 eV.", "The remaining notes are on the crystal's structure and ground state.", "The magnetic order is undecided, since the lowest states are too close to rank with confidence. DFT often gives a metal weak moments that the real one lacks, so this one's may not be real."]}, "run_times": {"this_property": ["Our DFT code, r²SCAN single point with density of states (24 atoms, 99 k-points, 684-point k-mesh for the density of states, spin-polarised): 5.4 min on 16 vCPUs (Intel Xeon)."]}}